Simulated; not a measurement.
{"formula": "SmRu2", "space_group": "P6_3/mmc", "property": "a calculation that gave no result", "of": {"calculation": "a search for hops in a learned potential", "settings": {"ion": "Ru", "by": "vacancy"}}, "method": {"name": "a search for hops in a learned potential, for the crystal as relaxed in r²SCAN", "program": "UPET 0.3.1, and our DFT code"}, "notes": ["The remaining notes are on the crystal's structure and ground state.", "Sm is calculated as trivalent, with its 4f electrons held in the core, so their moment and levels are left out. Its PAW file is pslibrary's, regenerated with an added f projector that was set by agreement with VASP."], "caution": "The crystal's structure or ground state is in some doubt; see the notes after the results.", "structure": {"cell": {"a": 5.261, "c": 9.059}, "sites": [["Sm", "4f", "1/3", "2/3", 0.0668], ["Ru", "2a", 0, 0, 0], ["Ru", "6h", 0.8306, 0.6612, 0.25]], "relaxed_in": "r²SCAN", "starting_structure": "a calculated one from the Materials Project"}, "ground_state": {"method": "r²SCAN", "program": "our DFT code", "energy_above_hull_meV_per_atom": 0, "magnetic_order_without_4f_moments": "antiferromagnetic", "kind_of_order_is_decided_in_this_method": false}, "notes_on_the_results": {"notes": ["No barrier is given for Ru by vacancies, since the search in the learned potential failed to reach the saddle of a hop that may decide the barrier. So DFT had no sound path to calculate. The search ran in the learned potential PET-OMat, in a supercell of 96 atoms that repeats every 10.5 Å, with the crystal's lattice held. The vacancy and its saddles were then relaxed again in a cell of 288 atoms (18.2 Å), whose energies are given. The vacancy is lowest at Ru2. It is 0.36 eV higher at Ru1. Energies are counted from the vacancy's lowest form. The vacancy's lowest hop is one from Ru2 to Ru1, of 2.74 Å, with its saddle at 1.77 eV. Of 3 candidate hops, 1 was followed to a saddle. As the potential relaxes them, without DFT, the hops that it followed to a saddle cross the crystal along c at 1.77 eV, which is at best an upper limit. That figure doesn't count as a value. Halfway along, and roughly relaxed by the potential in the smaller cell, 2 hops whose saddles weren't reached lie at 0.91 eV and 1.20 eV. The search broke down there, so that is no result. Every barrier, place, length and energy here, but the perfect crystal's, comes from structures that the learned potential relaxed and DFT didn't. Fixed settings of the search for hops, unless a run says otherwise: BFGS relaxes the defect's forms to 0.015 eV/Å or for 150 steps, whichever comes first. Each hop is first relaxed halfway along, in up to 5 of the roomiest ways past the atoms in between. Only hops that may bear on a barrier, and a few more, get a band, by one of those ways. Another way gets one only if its middle lies below that band's top, so a lower way can be missed. A band starts with 5 to 9 images between its ends, and has springs of 1 eV/Å² and the improved tangent. FIRE moves it to 0.3 eV/Å or for 25 steps, and then, with its top image climbing and looser limits for the others, to 0.04 eV/Å or for 80 steps. A band that passes a resting place is split there. A top image that hasn't settled is then moved on its own, by BFGS. A hop is given up if its ends relax to other places, if over 0.12 eV/Å is left on its top image, or if an atom jumps over 2.2 Å between images. In a larger cell BFGS relaxes each form and saddle to 0.01 eV/Å or for 110 steps, with a saddle kept from moving along its unstable mode, or along its band if none is found. It counts as lost there if its fastest atom's distance to one of its 4 nearest neighbours changes by over 0.3 Å. Any band still running 120 minutes into the search is stopped, and so is any relaxation at 180 minutes. Fixed settings of the denser bands in PET-OMat: up to 12 hops that still have no saddle, and may decide the easiest path or the barrier that was asked for, get such bands from two starts, and keep the lower. Those have 7 to 35 images between their ends, whatever number the run has set, and springs of 5 eV/Å². FIRE moves them whole for up to 250 steps, and only then do their top images climb, by BFGS. They are given up 220 minutes into the search, and in this potential the search's other two limits on time are 180 minutes longer than usual. Within one search, any second potential only recalculates the energies, with no atom moved, and its figures aren't given here.", "The remaining notes are on the crystal's structure and ground state.", "Learned potentials relaxed some other structures of this formula and put them higher, and DFT didn't calculate them, so one may still be lower.", "The magnetic order is undecided, since the lowest states are too close to rank with confidence. DFT often gives a metal weak moments, outside its 4f shells, that the real one lacks, so this one's may not be real. In the real crystal, ordered 4f spins can induce such weak moments, and set their order.", "The ground state leaves out spin–orbit coupling, which is strong on Ru, and can change or remove the moments, and with them the order and any gap."]}, "run_times": {"this_calculation": ["The learned potential PET-OMat, relaxations and nudged elastic bands for a vacancy's hops, then single points of the smaller cell in MACE-MPA-0 (95 atoms, at least 1 path, minima and saddles relaxed again with 287 atoms): 89 s on 16 vCPUs (Intel Xeon)."]}}